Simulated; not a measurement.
{"formula": "Sr3AlAs3", "space_group": "Cmce", "property": "relaxed structure and formation energy", "method": {"name": "r²SCAN+rVV10", "program": "dft", "known_error": "On compounds with a large volume per atom in our tests, it missed measured formation enthalpies by 0.06 eV per atom and volumes by 1.7% on average. Its competing phases and elements may have used one too. Put on one zero, their energies agreed within 0.13 meV per atom in nine of ten, but about one magnetic run in fifty ended in another state."}, "notes": ["A learned potential took the relaxation's first steps, and DFT finished it. No distortion of lower symmetry was looked for, except any that an order of spins or orbitals brings, so the crystal may be unstable against one.", "The hull is built from a list of measured and predicted phases of these elements, in the same method. Most of those were relaxed by a learned potential and then loosely by DFT, which in a few left the potential's cell as it was.", "A label such as Sr1 counts that element's sites, in the structure's order.", "The formation energy is relative to fcc Sr (ferromagnetic in r²SCAN+rVV10, unlike the real metal; the moments lower that metal by about 8 meV per Sr atom), fcc Al and grey As.", "The gap in r²SCAN+rVV10 is typically 20 to 30% too narrow, by our tests."], "caution": "Some of these results are doubtful; see the notes after them.", "values": {"formation_energy_eV_per_atom": -1.278, "energy_above_hull_meV_per_atom": 0, "cohesive_energy_eV_per_atom": 3.96, "band_gap_eV": 1.27, "gap_is_direct": true, "least_direct_gap_eV": 1.27, "density_g_per_cm3": 4.29, "volume_Å3_per_atom": 28.45, "magnetic_order": "none", "dimensions_of_bonding": 3, "is_polar": false, "nearest_neighbours_Å": {"Al–As": 2.47, "Sr–As": 3.11}, "neighbours": {"Sr1": "6 As at 3.11 to 3.57 Å and 2 Al at 3.30 Å [SrAs₆ octahedron, uneven bonds, angles 67 to 106°]", "Sr2": "6 As at 3.15 to 3.47 Å and 1 Al at 3.18 Å [SrAs₆ octahedron, uneven bonds, angles 73 to 99°]", "Al": "4 As (2 at 2.47 and 2 at 2.49 Å) and 2 Sr at 3.18 Å [AlAs₄ tetrahedron, angles 99 to 113°]", "As1": "2 Al at 2.49 Å (81° apart) and 6 Sr at 3.11 to 3.57 Å", "As2": "1 Al at 2.47 Å and 6 Sr at 3.15 to 3.41 Å"}, "shortest_distances_of_other_pairs_Å": {"Al–Al": 3.24}, "lowest_mixture_of_other_formulas": [{"formula": "Sr3Al2As4", "space_group": "C2/c", "share_of_atoms": 0.643, "formation_energy_eV_per_atom": -1.171, "structure_is_from": "the Materials Project"}, {"formula": "Sr3As2", "space_group": "Pnma", "share_of_atoms": 0.357, "formation_energy_eV_per_atom": -1.357, "structure_is_by_analogy": true}], "energy_above_that_mixture_meV_per_atom": -41}, "measured": ["Measured at 200 K: a = 19.149 Å, b = 6.565 Å and c = 12.687 Å (Stoyko et al., Crystals, 2015; COD 1540506). The relaxed volume is 0.1% smaller. In the measured cell, the relaxed fractional coordinates put every atom within 0.01 Å of its measured place.", "Measured on Sr3AlAs3 (orthorhombic): density 4.29 g/cm³ (200 K, from X-ray cell).", "Measured: volume 28.48 Å³/atom (200 K, diffraction)."], "structure": {"cell": {"a": 19.129, "b": 6.564, "c": 12.688}, "sites": [["Sr", "8f", 0, 0.174, 0.1512], ["Sr", "16g", 0.1769, 0.1877, 0.8687], ["Al", "8d", 0.4153, 0, 0], ["As", "8f", 0, 0.2096, 0.3976], ["As", "16g", 0.1586, 0.2042, 0.6201]], "relaxed_in": "r²SCAN+rVV10", "before_relaxation": {"source": "a measured one from the Crystallography Open Database", "space_group": "Cmce", "cell": {"a": 19.149, "b": 6.565, "c": 12.687}, "sites": [["Sr", "8f", 0, 0.1746, 0.1511], ["Sr", "16g", 0.1769, 0.1878, 0.8687], ["Al", "8d", 0.415, 0, 0], ["As", "8f", 0, 0.2088, 0.3975], ["As", "16g", 0.1586, 0.2039, 0.6202]]}}, "notes_on_the_results": {"notes": ["Through its 6 As, Sr1 shares faces with 2 Al, edges with 12 Sr, and corners with 6 Sr (Sr–As–Sr 159 to 171°) and 4 Al. Through its 6 As, Sr2 shares a face with 1 Al, edges with 12 Sr, and corners with 6 Sr (Sr–As–Sr 154 to 167°) and 4 Al. Through its 4 As, Al shares faces with 4 Sr, an edge with 1 Al, and corners with 12 Sr.", "Learned potentials relaxed some other structures of this formula and put them higher, and DFT didn't calculate them, so one may still be lower. The nearest is in space group Pnma, and is estimated to lie about 15 meV per atom higher.", "The relaxed crystal is itself among the listed phases, one from the Materials Project, and the Materials Project or the COD lists a sample in its space group.", "No moments survive from a start with parallel spins.", "The band gap is direct, at Γ."]}, "run_times": {"relaxation_and_ground_state": ["r²SCAN+rVV10 single point, 2 runs (28 atoms): 15 s (12 k-points, spin-polarised) and 29 s (48 k-points) on 16 vCPUs.", "r²SCAN+rVV10 relaxation (28 atoms, 12 k-points, 5 steps): 16 s on 16 vCPUs (AMD EPYC).", "r²SCAN+rVV10 single point with band energies, 2 runs (28 atoms, 12 k-points): 11 s (bands at 4 k-points) and 16 s (bands at 31 k-points) on 16 vCPUs (AMD EPYC).", "Together these used 23 vCPU-minutes."]}}